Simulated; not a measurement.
{"formula": "Ag2Cr2PS6", "space_group": "C2/m", "property": "altermagnetism and spin splitting", "method": {"name": "r²SCAN", "program": "dft", "known_error": "Its classing of a given order agreed with a second analysis for all 137 antiferromagnets in our tests, so it is as sure as the calculated order and structure."}, "notes": ["The remaining notes are on the crystal's structure and ground state.", "r²SCAN can choose the wrong magnetic order, or give one to a crystal that really has none."], "caution": "The crystal's structure or ground state is in some doubt; see the notes after the results.", "values": {"is_altermagnet": false, "largest_spin_moment_within_a_sphere_μB": 2.58}, "structure": {"cell": {"a": 6.021, "b": 10.37, "c": 6.864, "beta": 90.17}, "sites": [["Ag", "4g", 0, 0.1437, 0], ["Cr", "4h", 0, 0.337, 0.5], ["P", "2c", 0, 0, 0.5], ["S", "4i", 0.3233, 0, 0.6872], ["S", "8j", 0.1633, 0.1642, 0.3169]], "relaxed_in": "r²SCAN", "starting_structure": "a calculated one from the Alexandria database"}, "ground_state": {"method": "r²SCAN", "program": "dft", "energy_above_hull_meV_per_atom": 80, "magnetic_order": "antiferromagnetic"}, "notes_on_the_results": {"notes": ["In the calculated order, spins are parallel out to 6.02 Å, and opposed in all of the Cr–Cr pairs at 6.86 Å and in none at 6.91 Å. The real crystal's pattern can be another.", "It isn't an altermagnet, since a translation takes one spin's atoms to the other's, which makes the two spins' bands the same at every k-point. None of the orders that were searched is one.", "The remaining notes are on the crystal's structure and ground state.", "Without a U, the gap in r²SCAN of a compound with moments on an open d shell can be several times too narrow."]}}